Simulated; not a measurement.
{"formula": "SrS", "space_group": "Fm-3m", "property": "the optical frequencies, with the atoms that move in each", "method": {"name": "lattice dynamics at Γ, starting from the crystal as relaxed in rVV10", "program": "VASP 6.6.1", "run_in": "rVV10", "as_run": ["VASP calculated the vibrations at Γ from displacements in rVV10, for the relaxed crystal."], "in_general": "The harmonic frequencies at the zone centre of the primitive cell are calculated in the ground state's own method and magnetic order, for a metal or an insulator. They leave out the longitudinal shift, anharmonicity and the rest of the zone, so they can't show that a crystal is stable. Against 15 or more crystals' measurements, r²SCAN's and HSE06's highest frequency was typically 2 or 3% off, more if soft. Our DFT code gives the force constants, or VASP the forces on displaced atoms, from which our own scripts take them. The scripts impose the crystal's symmetry and the acoustic sum rule, and find the modes."}, "notes": ["VASP calculated the vibrations at Γ from displacements in rVV10, for the relaxed crystal."], "structure": {"cell": {"a": 6.05}, "sites": [["Sr", "4a", 0, 0, 0], ["S", "4b", 0.5, 0.5, 0.5]], "relaxed_in": "rVV10", "starting_structure": "a measured one from the Crystallography Open Database"}, "values": {"lowest_optical_vibration_at_Γ_in_cm⁻¹": 183, "highest_vibration_at_Γ_without_the_longitudinal_shift_in_cm⁻¹": 183}, "notes_on_the_results": {"notes": ["Optical vibrations at Γ in cm⁻¹: 183 (×3). Its kinetic energy is 73% S and 27% Sr. In a polar crystal these are the transverse frequencies.", "Each element's frequency in cm⁻¹, if one of its atoms moved in every primitive cell, all in step, with the other atoms held, as a root mean square over sites and directions: Sr 95 and S 157. The root mean square of all the frequencies at Γ, with the three acoustic ones as zero, is 130 cm⁻¹."]}, "run_times": {"this_calculation": ["VASP, rVV10 forces in one displaced cell for Γ phonons, 2 runs (2 atoms, 7×7×7 k-mesh): 18 to 26 s each on 16 vCPUs (AMD EPYC)."]}}